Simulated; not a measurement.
{"formula": "C4H6ClLiN2", "space_group": "Pca2_1", "property": "piezoelectric response", "method": {"name": "r²SCAN+rVV10, from the Berry phases and stresses of strained cells, the Born charges and the vibrations at Γ, at 0 K, with the response to a field in r²SCAN", "program": "dft", "known_error": "In our tests of r²SCAN on three crystals like wurtzite, d₃₃ was 2 to 20% from the measured one, and a soft crystal's coefficients, or those whose electrons' and atoms' parts largely cancel, can be much further off."}, "notes": ["The H nuclei's zero-point motion is left out, and can change the response greatly where a hydrogen bond is short or a group of atoms turns easily.", "The coefficients are the independent ones of one domain, in Voigt's notation, with x along a and y in the plane of a and b. e is for a held strain, and d for a free crystal. Both change sign in the inverted crystal.", "The remaining notes are on the crystal's structure and ground state.", "The gap in r²SCAN+rVV10 is typically 20 to 30% too narrow, by our tests."], "caution": "Some of these results are doubtful; see the notes after them.", "structure": {"cell": {"a": 7.314, "b": 12.558, "c": 7.405}, "sites": [["Li", "4a", 0.0927, 0.2463, 0], ["C", "4a", 0.0432, 0.8801, 0.0411], ["C", "4a", 0.0481, 0.9942, 0.0242], ["C", "4a", 0.0826, 0.5476, 0.0289], ["C", "4a", 0.2288, 0.6219, -0.0008], ["N", "4a", 0.0535, 0.0856, 1.0103], ["N", "4a", 0.1517, 0.6804, 0.4777], ["H", "4a", -0.0303, 0.5884, 0.097], ["H", "4a", 0.0009, 0.8435, 0.9137], ["H", "4a", 0.0552, 0.1436, 0.6446], ["H", "4a", 0.0343, 0.5173, 0.8995], ["H", "4a", 0.1321, 0.4806, 0.1101], ["H", "4a", 0.1786, 0.8507, 0.0776], ["Cl", "4a", 0.22, 0.3035, 0.2688]], "relaxed_in": "r²SCAN+rVV10", "starting_structure": "a measured one from the Crystallography Open Database"}, "values": {"largest_longitudinal_e_C_per_m2": null, "largest_longitudinal_d_pC_per_N": null, "largest_shear_d_pC_per_N": null, "size_of_hydrostatic_d_pC_per_N": null, "largest_longitudinal_g_mV_m_per_N": null, "largest_thickness_coupling_k2_percent": null, "largest_shear_thickness_coupling_k2_percent": null, "largest_clamped_film_e31f_C_per_m2": null, "largest_harvesting_figure_GPa": null, "e_C_per_m2": null, "d_pC_per_N": null}, "ground_state": {"method": "r²SCAN+rVV10", "program": "dft", "energy_above_hull_meV_per_atom": 210, "magnetic_order": "none"}, "notes_on_the_results": {"notes": ["The numbers that follow are only as calculated, and are too unsure to count as results. A small error in the forces would change the coefficients e by more than a quarter, mostly through the vibration at 38 cm⁻¹. That vibration's kinetic energy is 31% Cl, 28% C, 25% N and 14% H.", "Piezoelectric stress coefficients, with x along a and y in the plane of a and b: e₁₅ = −0.02, e₂₄ = −0.04, e₃₁ = −0.25, e₃₂ = −0.33 and e₃₃ = −0.03 C/m². Strain coefficients, for a free crystal, as calculated but too unsure to count: d₁₅ = −9.2, d₂₄ = −14.6, d₃₁ = −19.5, d₃₂ = −5.7 and d₃₃ = 3.3 pC/N.", "Elastic constants, with the atoms free and no field: C₁₁ = 10.4, C₁₂ = 9.5, C₁₃ = 3.0, C₂₂ = 26.7, C₂₃ = 3.6, C₃₃ = 15.4, C₄₄ = 2.4, C₅₅ = 2.5 and C₆₆ = 5.1 GPa.", "The longitudinal e is largest in size along (x, y, z) = (0.00, 0.80, 0.60), at −0.16 C/m². Of that, −0.02 comes from the electrons with the atoms held, and −0.14 from the atoms' shifts, to which the vibration at 38 cm⁻¹ (31% Cl, 28% C, 25% N and 14% H, by kinetic energy) gives −0.12.", "The coupling k² of a plate's longitudinal thickness vibration is too unsure to count as a result, since a strain or a vibration is so soft that a small error in its stiffness would change it by more than a quarter. A shear thickness vibration's k² is too unsure to count as a result, since a small error in the forces would change it by more than a quarter.", "A clamped film's transverse coefficient e₃₁,f is too unsure to count as a result, since a small error in the forces would change it by more than a quarter.", "The strain coefficients d are too unsure to count one by one, since together they would change by more than a quarter with C₁₁, C₂₂, … C₆₆ each 1 GPa stiffer and the vibrations stiffer by their likely error. Most of that change comes from the vibrations, the lowest of which is at 18 cm⁻¹. So stiffened, the largest longitudinal d would be 3.3 pC/N, a plate's largest voltage coefficient g would be 105 mV m/N and the largest shear coefficient would be 7.0 pC/N. The hydrostatic coefficient is too unsure to count as a result, since a small error in the forces would change it by more than a quarter. For a field along the polar axis, in whichever sense gives the larger result, the least of the three principal strain coefficients is −3.3 pC/N.", "Those oversensitive figures came out as follows: the longitudinal k² 5.0%, the shear k² 7.0%, e₃₁,f 0.32 C/m², e₃₁,f²/ε 2.5 GPa, the largest longitudinal d 10.5 pC/N, a plate's largest g 283.3 mV m/N, the largest shear coefficient 19.6 pC/N and the hydrostatic coefficient 21.9 pC/N.", "The lowest vibration at Γ, at 18 cm⁻¹, is too near zero to tell whether the crystal would distort.", "The remaining notes are on the crystal's structure and ground state.", "Its volume ends 8% smaller than in the measured structure from which it began. The calculation leaves out thermal and zero-point expansion."]}, "run_times": {"this_property": ["r²SCAN+rVV10 finite-difference Γ-point phonons with their ground state (56 atoms, 18 k-points): 6.9 min on 16 vCPUs (AMD EPYC).", "r²SCAN DFPT permittivity and Born charges with their ground state (56 atoms, 18 k-points, further k-points of its own for the field's response): 45 s on 16 vCPUs (Intel Xeon).", "r²SCAN+rVV10 single point with Berry-phase polarisation, 7 runs (56 atoms, 32 k-points): 8 to 25 s each on 16 vCPUs, summing to 99 s.", "Together these used 2.5 vCPU-hours."]}}